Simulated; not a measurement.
{"formula": "KNaS2O7", "space_group": "P-1", "property": "Seebeck coefficient against doping and temperature", "of": {"carriers": "holes"}, "method": {"name": "Boltzmann equation at a constant relaxation time, on HSE06's bands with spin–orbit coupling, as our own script fitted them to its levels and r²SCAN's", "program": "The DFT code and BoltzTraP2 26.3.1", "known_error": "In our only tests with gaps over 1 eV in r²SCAN, on three oxides and TiCoSb, whose gaps reach 2.2 eV, it fell short of all 14 measured coefficients, typically by a third."}, "notes": ["BoltzTraP2 interpolated the bands from 169 k-points that symmetry leaves distinct, and misses further points near the edges by about 1 meV.", "Each mass is that of one parabolic band with as many holes and the same conductivity or Seebeck coefficient.", "The values without an axis are for grains of all orientations side by side. In so low a symmetry the axes are the conductivity's principal ones, which are found anew at each doping and temperature.", "While one sign of carrier conducts, the coefficient depends on how the relaxation time changes with energy, and not on its length. The second set of values has scattering in proportion to the density of states, which in doped crystals missed measurements by more, nearly always falling short, and sometimes had the wrong sign.", "Doping only moves the Fermi level in the static crystal's bands, which is crude at 10²¹ per cm³. Phonon drag and polarons are left out, and whether the crystal can be so doped or so heated isn't calculated.", "The remaining notes are on the crystal's structure and ground state.", "The gap in r²SCAN is typically 20 to 30% too narrow, by our tests."], "caution": "Some of these results are doubtful; see the notes after them.", "structure": {"cell": {"a": 5.887, "b": 7.161, "c": 7.41, "alpha": 100.98, "beta": 90.63, "gamma": 95.45}, "sites": [["K", "2i", 0.2179, 0.2778, 0.4333], ["Na", "2i", 0.1952, 0.1516, 0.9003], ["S", "2i", 0.2808, 0.671, 0.9039], ["S", "2i", 0.2982, 0.7787, 0.3067], ["O", "2i", 0.1087, 0.8953, 0.3085], ["O", "2i", 0.1073, 0.8019, 0.8943], ["O", "2i", 0.2266, 0.4815, 0.7964], ["O", "2i", 0.2804, 0.6544, 0.4394], ["O", "2i", 0.2682, 0.6217, 0.1126], ["O", "2i", 0.4804, 0.1154, 0.6952], ["O", "2i", 0.4898, 0.2436, 0.1134]], "relaxed_in": "r²SCAN", "starting_structure": "a calculated one from the Materials Project"}, "values": {"net_doping_per_cm3": [1e+18, 1e+19, 1e+20, 1e+21], "seebeck_coefficient_microvolt_per_K": {"300 K": [790, 592, 394, 200], "600 K": [843, 644, 446, 247], "900 K": [861, 663, 464, 264]}, "seebeck_coefficient_with_scattering_by_density_of_states_microvolt_per_K": {"300 K": [738, 540, 343, 158], "600 K": [824, 626, 428, 232], "900 K": [857, 659, 460, 262]}, "seebeck_coefficient_by_axis_microvolt_per_K": {"best conducting": {"300 K": [802, 603, 405, 210], "600 K": [841, 643, 444, 244], "900 K": [855, 657, 458, 257]}, "second": {"300 K": [783, 585, 387, 193], "600 K": [844, 645, 447, 249], "900 K": [867, 668, 470, 270]}, "third": {"300 K": [776, 577, 380, 187], "600 K": [844, 646, 448, 250], "900 K": [868, 670, 471, 272]}}, "conductivity_over_relaxation_time_1e18_per_ohm_m_s": {"300 K": [0.0015, 0.015, 0.15, 1.4], "600 K": [0.00094, 0.0094, 0.093, 0.89], "900 K": [0.00069, 0.0069, 0.068, 0.66]}, "conductivity_over_relaxation_time_by_axis_1e18_per_ohm_m_s": {"best conducting": {"300 K": [0.0021, 0.021, 0.21, 1.9], "600 K": [0.0013, 0.013, 0.13, 1.3], "900 K": [0.00097, 0.0097, 0.096, 0.92]}, "second": {"300 K": [0.0017, 0.017, 0.17, 1.5], "600 K": [0.001, 0.01, 0.1, 0.97], "900 K": [0.00077, 0.0077, 0.077, 0.74]}, "third": {"300 K": [0.00073, 0.0073, 0.072, 0.62], "600 K": [0.00043, 0.0043, 0.043, 0.41], "900 K": [0.00032, 0.0032, 0.032, 0.31]}}, "fermi_level_below_the_valence_band_top_eV": {"300 K": [-0.18, -0.12, -0.06, 0.0], "600 K": [-0.42, -0.3, -0.18, -0.06], "900 K": [-0.67, -0.49, -0.32, -0.13]}, "conductivity_mass_in_electron_masses": {"300 K": [19, 19, 19, 21], "600 K": [30, 30, 30, 32], "900 K": [41, 41, 41, 43]}, "seebeck_mass_in_electron_masses": {"300 K": [10, 10, 9.9, 9.6], "600 K": [7.5, 7.5, 7.4, 7.1], "900 K": [5.8, 5.8, 5.7, 5.5]}, "highest_power_factor_over_relaxation_time_1e10_W_per_m_K2_s": {"300 K": 5.4, "600 K": 5.4, "900 K": 4.6}, "doping_at_that_power_factor_per_cm3": {"300 K": 1e+21, "600 K": 1e+21, "900 K": 1e+21}, "seebeck_coefficient_at_that_power_factor_microvolt_per_K": {"300 K": 200, "600 K": 247, "900 K": 264}, "gap_of_these_bands_eV": 7.51}, "ground_state": {"method": "r²SCAN", "program": "dft", "energy_above_hull_meV_per_atom": 0, "magnetic_order": "none"}, "notes_on_the_results": {"notes": ["The holes are so heavy that they may hop rather than move in bands, which the calculation assumes.", "The bands are r²SCAN's, corrected by a fit to HSE06's own levels at 40 k-points. Near the edges the fit misses a point that is left out of it by about 1 meV, on average.", "The bands have a gap of 7.51 eV, against a gap of 6.29 eV in r²SCAN with spin–orbit coupling.", "Within 0.3 eV of their top, the valence bands have maxima at the zone-boundary point k = (0, 0.5, 0) (one valley), at the zone-boundary point k = (0, 0.5, −0.5) (one valley, 0.06 eV lower), at the zone-boundary point k = (0, 0.5, −0.5) (one valley, 0.09 eV lower) and at the zone-boundary point k = (0, 0, 0.5) (one valley, 0.19 eV lower). Here k is in the reciprocal axes of the conventional cell. Valleys with a barrier of under 15 meV between them count as one.", "The highest power factor is sought among the dopings of 10¹⁷ to 10²¹ per cm³ that give the coefficient the carriers' own sign, and leave the Fermi level within 0.5 eV of the gap. At 300, 600 and 900 K it is still rising at one of those limits."]}, "run_times": {"this_property": ["r²SCAN+SOC single point with band energies, 5 runs (22 atoms, 36 k-points): from 18 s (bands at 12 k-points) to 58 s (bands at 103 k-points) on 16 vCPUs (AMD EPYC), summing to 2.8 min.", "Gaussian-process model of a hybrid's correction to the bands, 3 runs: 1 to 2 s each on 4 vCPUs (Intel Xeon), summing to 5 s.", "HSE06+SOC single point with band energies, 3 runs (22 atoms, 18 k-points, light settings): from 55 s (bands at 9 k-points) to 70 s (bands at 12 k-points) on 32 vCPUs (AMD EPYC), summing to 3.1 min.", "BoltzTraP2, band interpolation and Boltzmann transport (22 atoms, 13 bands, 169 irreducible k-points): 6 s on 4 vCPUs (Intel Xeon).", "BoltzTraP2, band interpolation and search for valleys (22 atoms, 13 bands, 169 irreducible k-points): 3 s on 4 vCPUs (Intel Xeon).", "Together these used 2.4 vCPU-hours."]}}